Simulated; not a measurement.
{"series": "Core levels after a step on α-cristobalite SiO₂(101) with 4.9 single silanols per nm²: first HfL₄ binds at O–H and loses L as HL; and in this step N₂H₄ replaces the grafted group's L with NHNH₂, releasing HL", "what_changes": "the ligand L", "about": "These values are gathered from the members' own records, and the series may have further members that aren't given here. A pair of members is compared in the methods that have both. The methods disagree on it if two put it in opposite orders, each by more than any stated margin, and it's otherwise too close to tell if one is within that margin. Signs are counted likewise. A percentage is null where the mean size is within the margin. Agreement between methods doesn't show that they're right.", "quantities": [{"quantity": "Hf 4f7/2 binding energy from the clean face's vacuum level, in eV", "methods_and_checks": ["Plane-wave PAW DFT in VASP 6.6.1, as the difference of total energies with and without a core hole, corrected on a surface for the hole's periodic images. Each functional takes the same structure, which r²SCAN+rVV10 in our DFT code relaxed, mostly from a learned potential's proposal. Each element's binding energies are tied to one measured line, so the functionals' agreement on their size shows little, and it's their changes between members that test them. The runs have a frozen core, and on our test molecules r²SCAN's 2p shifts of Al, Si, P and S were on average 6 to 7% larger than all-electron PySCF's, by up to 0.6 eV, and some metals' were off by as large a share or more. A small shift whose initial- and final-state parts nearly cancel can be off by a larger one. A member with unlike atoms of an element gives the sort that its note names. Unless the quantity names an element, that atom can be of another element from one member to the next, as the one that binds comes first. Outside metals each face has its own zero, its vacuum level, so a change of binding energy between faces includes that of their potentials, and spectra wouldn't show it as it stands. Members can differ in their site and coverage, and their own records have the known errors."], "members": [{"member": "Cl", "note": "4f7/2 of Hf in Cl2H3HfN2, bonded to 2 N and 2 Cl, and to 2 O of the surface; its sort is unchecked against measurements", "r²SCAN": 22.63, "HSE06": 22.64, "PBEsol": 22.23}, {"member": "NEtMe", "note": "4f7/2 of Hf in C6H19HfN4, bonded to 3 N, and to 2 O of the surface; its own record has a doubt; its sort is unchecked against measurements", "r²SCAN": 21.16, "HSE06": 21.16, "PBEsol": 20.83}], "agreement": {"margin": 0.1, "all methods": {"on_each_member's_sign": {"agree": 2, "disagree": 0}, "on_each_pair's_order": {"agree": 1, "disagree": 0}}, "HSE06 against r²SCAN": {"on_each_member's_sign": {"agree": 2, "disagree": 0}, "on_each_pair's_order": {"agree": 1, "disagree": 0}, "mean_difference": 0.005, "mean_absolute_difference_as_percent_of_the_mean_size": 0.0, "mean_absolute_difference_in_changes_between_members_as_percent_of_their_mean_size": 0.7}, "PBEsol against r²SCAN": {"on_each_member's_sign": {"agree": 2, "disagree": 0}, "on_each_pair's_order": {"agree": 1, "disagree": 0}, "mean_difference": -0.365, "mean_absolute_difference_as_percent_of_the_mean_size": 1.7, "mean_absolute_difference_in_changes_between_members_as_percent_of_their_mean_size": 4.8}}}, {"quantity": "N 1s binding energy from the clean face's vacuum level, in eV", "methods_and_checks": ["Plane-wave PAW DFT in VASP 6.6.1, as the difference of total energies with and without a core hole, corrected on a surface for the hole's periodic images. Each functional takes the same structure, which r²SCAN+rVV10 in our DFT code relaxed, mostly from a learned potential's proposal. Each element's binding energies are tied to one measured line, so the functionals' agreement on their size shows little, and it's their changes between members that test them. The runs have a frozen core, and on our test molecules r²SCAN's 2p shifts of Al, Si, P and S were on average 6 to 7% larger than all-electron PySCF's, by up to 0.6 eV, and some metals' were off by as large a share or more. A small shift whose initial- and final-state parts nearly cancel can be off by a larger one. A member with unlike atoms of an element gives the sort that its note names. Unless the quantity names an element, that atom can be of another element from one member to the next, as the one that binds comes first. Outside metals each face has its own zero, its vacuum level, so a change of binding energy between faces includes that of their potentials, and spectra wouldn't show it as it stands. Members can differ in their site and coverage, and their own records have the known errors."], "members": [{"member": "Cl", "note": "1s of N in Cl2H3HfN2, bonded to H, N and Hf; its sort is unchecked against measurements", "r²SCAN": 404.65, "HSE06": 404.71, "PBEsol": 404.74}, {"member": "NEtMe", "note": "1s of N in C6H19HfN4, bonded to 2 H and N, and to Si of the surface; its own record has a doubt; its sort is unchecked against measurements", "r²SCAN": 406.57, "HSE06": 406.68, "PBEsol": 406.55}], "agreement": {"margin": 0.1, "all methods": {"on_each_member's_sign": {"agree": 2, "disagree": 0}, "on_each_pair's_order": {"agree": 1, "disagree": 0}}, "HSE06 against r²SCAN": {"on_each_member's_sign": {"agree": 2, "disagree": 0}, "on_each_pair's_order": {"agree": 1, "disagree": 0}, "mean_difference": 0.085, "mean_absolute_difference_as_percent_of_the_mean_size": 0.0, "mean_absolute_difference_in_changes_between_members_as_percent_of_their_mean_size": 2.6}, "PBEsol against r²SCAN": {"on_each_member's_sign": {"agree": 2, "disagree": 0}, "on_each_pair's_order": {"agree": 1, "disagree": 0}, "mean_difference": 0.035, "mean_absolute_difference_as_percent_of_the_mean_size": 0.0, "mean_absolute_difference_in_changes_between_members_as_percent_of_their_mean_size": 5.7}}}, {"quantity": "shift from the substrate's own line, of a surface atom that the species has changed, in eV", "methods_and_checks": ["Plane-wave PAW DFT in VASP 6.6.1, as the difference of total energies with and without a core hole, corrected on a surface for the hole's periodic images. Each functional takes the same structure, which r²SCAN+rVV10 in our DFT code relaxed, mostly from a learned potential's proposal. Each element's binding energies are tied to one measured line, so the functionals' agreement on their size shows little, and it's their changes between members that test them. The runs have a frozen core, and on our test molecules r²SCAN's 2p shifts of Al, Si, P and S were on average 6 to 7% larger than all-electron PySCF's, by up to 0.6 eV, and some metals' were off by as large a share or more. A small shift whose initial- and final-state parts nearly cancel can be off by a larger one. A member with unlike atoms of an element gives the sort that its note names. Unless the quantity names an element, that atom can be of another element from one member to the next, as the one that binds comes first. Outside metals each face has its own zero, its vacuum level, so a change of binding energy between faces includes that of their potentials, and spectra wouldn't show it as it stands. Members can differ in their site and coverage, and their own records have the known errors."], "members": [{"member": "Cl", "note": "1s of surface O bonded to Si, and to Hf of the species; its sort is unchecked against measurements", "r²SCAN": -1.01, "HSE06": -1.02, "PBEsol": -0.96}, {"member": "NEtMe", "note": "1s of surface O bonded to Si, and to Hf of the species; its own record has a doubt; its sort is unchecked against measurements", "r²SCAN": -1.43, "HSE06": -1.43, "PBEsol": -1.38}], "agreement": {"margin": 0.1, "all methods": {"on_each_member's_sign": {"agree": 2, "disagree": 0}, "on_each_pair's_order": {"agree": 1, "disagree": 0}}, "HSE06 against r²SCAN": {"on_each_member's_sign": {"agree": 2, "disagree": 0}, "on_each_pair's_order": {"agree": 1, "disagree": 0}, "mean_difference": -0.005, "mean_absolute_difference_as_percent_of_the_mean_size": 0.4, "mean_absolute_difference_in_changes_between_members_as_percent_of_their_mean_size": 2.4}, "PBEsol against r²SCAN": {"on_each_member's_sign": {"agree": 2, "disagree": 0}, "on_each_pair's_order": {"agree": 1, "disagree": 0}, "mean_difference": 0.05, "mean_absolute_difference_as_percent_of_the_mean_size": 4.1, "mean_absolute_difference_in_changes_between_members_as_percent_of_their_mean_size": 0.0}}}]}